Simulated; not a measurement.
{"formula": "Pd4CuIn", "space_group": "C2/m", "property": "orbital make-up of the electronic states", "method": {"name": "r²SCAN, with Löwdin's projections of the states", "program": "our DFT code", "known_error": "In our tests on 61 crystals, our DFT code and VASP agreed within 0.05 eV on a centre and 1 point on a share nine times in ten, but another choice of orbitals often changes a share by 10 to 60% of itself, and typically moves a centre by 0.1 eV, or by 0.3 for an early metal's d and 0.7 for a metal's p."}, "notes": ["Our DFT code projects the states on free atoms' orbitals, made orthogonal by Löwdin's method, and our own script averages over energy, so counts and shares are approximate.", "A shell's centre is the mean energy of the middle 80% of its filled states, over all its element's atoms, and its marks are the means around their 10% and 90% points. Its count includes its share of the bonds, so a formally empty shell has one too.", "Energies are from the Fermi level, and states are counted down to −12 eV, or −17 for In 5s and In 5p. A shell may have gaps between its marks, so its centre is a mean and needn't be a level. Weight in a distant band can pull a mark far out, and the centre too.", "Densities of states are of both spins, and are converged to about 5%, except beside narrow peaks and in dips. Those at the Fermi level are averaged over about 0.1 eV, so beside a steep edge they take in its tail.", "The rest of the states lies in shells that aren't named, such as most elements' outer s, or in no orbital, as between the atoms. Most metals' empty p shells aren't projected on, so their neighbours' counts and shares take in part of that weight.", "These states are calculated without spin–orbit coupling, which would split In 5p."], "structure": {"cell": {"a": 8.884, "b": 3.808, "c": 5.664, "beta": 108.48}, "sites": [["Pd", "4i", 0.3333, 0, 0.161], ["Pd", "4i", 0.3395, 0, 0.677], ["Cu", "2a", 0, 0, 0], ["In", "2c", 0, 0, 0.5]], "relaxed_in": "r²SCAN", "starting_structure": "a calculated one from the Alexandria database"}, "values": {"filled_shells": {"Pd 4d": {"electrons_per_atom": 9.4, "centre_eV": -2.59, "lower_mark_eV": -4.5, "upper_mark_eV": -0.7}, "Cu 3d": {"electrons_per_atom": 9.8, "centre_eV": -2.29, "lower_mark_eV": -3.8, "upper_mark_eV": -1.1}, "In 5s": {"electrons_per_atom": 1.1, "centre_eV": -6.52, "lower_mark_eV": -8.0, "upper_mark_eV": -2.1}, "In 5p": {"electrons_per_atom": 2.0, "centre_eV": -3.72, "lower_mark_eV": -5.7, "upper_mark_eV": -1.0}}, "states_at_the_fermi_level_per_eV_per_atom": 0.35, "mean_states_per_eV_per_atom_in_ranges_from_the_fermi_level": {"−1.5 to 0 eV": 1.38, "−0.3 to 0 eV": 0.43, "0 to 0.3 eV": 0.36, "0 to 1.5 eV": 0.31}, "shares_at_the_fermi_level_percent": {"Pd 4d": 56, "In 5p": 13, "Cu 3d": 6, "In 5s": 5, "the rest": 20}, "states_at_the_fermi_level_per_eV_per_atom_of_its_element": {"Pd 4d": 0.3, "Cu 3d": 0.12, "In 5s": 0.096, "In 5p": 0.28}}, "ground_state": {"method": "r²SCAN", "program": "our DFT code", "energy_above_hull_meV_per_atom": 54, "magnetic_order": "none"}, "notes_on_the_results": {"notes": ["Within 1.5 eV of the Fermi level the density of states, per eV and atom and averaged over about 0.1 eV, is highest (2.18) at −0.70 eV. Within 1.5 eV of the Fermi level it is lowest (0.26) at +0.95 eV."]}, "run_times": {"this_property": ["Our DFT code, r²SCAN single point with density of states (6 atoms, 700 k-points, 4,332-point k-mesh for the density of states): 30 s on 16 vCPUs (AMD EPYC)."]}}